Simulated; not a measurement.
{"formula": "PbMgF6", "space_group": "R-3", "property": "electric field gradients and quadrupole couplings", "method": {"name": "r²SCAN", "program": "dft", "known_error": "In our tests on 74 crystals, 83 quadrupole couplings of various elements lay typically 10% from the measured ones, and within 25% four times in five, though small ones can be far off."}, "notes": ["The gradients are for atoms at rest. Vzz is the tensor's principal value of largest size. A coupling is the size of eQVzz/h, for the isotope's tabulated quadrupole moment Q (Stone, IAEA, INDC(NDS)-0833, 2021).", "Spin–orbit coupling is left out, which can move the gradients at and beside Pb. In our tests it moved some heavy elements' by next to nothing, and Bi's in Bi₂Se₃ by over half.", "We haven't compared a gradient at Pb with measurement, so the known error doesn't cover it.", "The remaining notes are on the crystal's structure and ground state.", "The gap of a halide in r²SCAN is typically 25 to 35% too narrow, by our tests."], "caution": "The crystal's structure or ground state is in some doubt; see the notes after the results.", "structure": {"cell": {"a": 5.185, "c": 14.162}, "sites": [["Pb", "3a", 0, 0, 0], ["Mg", "3b", 0, 0, 0.5], ["F", "18f", 0.0093, 0.3714, 0.2482]], "relaxed_in": "r²SCAN", "starting_structure": "a measured one from the Crystallography Open Database"}, "values": {"sites": {"Pb": {"Vzz_1e21_V_per_m2": -2.21, "asymmetry": 0.0}, "Mg": {"Vzz_1e21_V_per_m2": -0.196, "asymmetry": 0.0, "Vzz_axis": "along c", "isotope": "25Mg", "quadrupole_coupling_size_MHz": 0.944, "highest_NQR_line_MHz": 0.283}, "F": {"Vzz_1e21_V_per_m2": 14.4, "asymmetry": 0.15}}}, "ground_state": {"method": "r²SCAN", "program": "dft", "energy_above_hull_meV_per_atom": 0, "magnetic_order": "none"}, "notes_on_the_results": {"notes": ["The remaining notes are on the crystal's structure and ground state.", "Learned potentials relaxed some other structures of this formula and put them higher, and DFT didn't calculate them, so one may still be lower."]}, "run_times": {"this_property": ["r²SCAN single point with electric field gradients (8 atoms, 7×7×7 k-mesh): 7 s on 4 vCPUs (AMD EPYC)."]}}